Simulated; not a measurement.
{"formula": "SbSeI", "space_group": "Pnma", "property": "electronic permittivity and Born charges", "method": {"name": "HSE06 perturbation theory, with the ions held, on the structure from r²SCAN+rVV10", "program": "dft", "known_error": "In our tests of HSE06 on 19 crystals without moments, the electronic permittivity was typically 2% from the measured one, and at worst 35% too low."}, "notes": ["The indices and the reflectance, at normal incidence, hold well below the gap and above the vibrations, and the polarisability is by Clausius and Mossotti's relation. A single permittivity is a mean over directions, and the single index and the reflectance follow from the mean electronic permittivity. The principal indices are listed lowest first, and the birefringence is their spread.", "Tensors have x along a and y in the plane of a and b, and a Born tensor is that of the atom at its site's listed position, with a row for each direction of the field.", "The structure's stability wasn't tested in HSE06.", "The values leave out spin–orbit coupling.", "The remaining notes are on the crystal's structure and ground state.", "The gap in r²SCAN+rVV10 is typically 20 to 30% too narrow, by our tests.", "With spin–orbit coupling a gap in r²SCAN+rVV10 is usually too narrow, so it needn't be nearer the real one than the gap without."], "structure": {"cell": {"a": 8.833, "b": 4.14, "c": 10.506}, "sites": [["Sb", "4c", 0.1151, 0.25, 0.1293], ["Se", "4c", 0.3355, 0.25, 0.4539], ["I", "4c", 0.0158, 0.25, 0.6744]], "relaxed_in": "r²SCAN+rVV10", "starting_structure": "a measured one from the Crystallography Open Database"}, "values": {"electronic_permittivity": 9.41, "refractive_index": 3.07, "principal_refractive_indices": [2.61, 2.999, 3.526], "birefringence": 0.917, "reflectance_below_the_gap": 0.258, "electronic_polarisability_Å3_per_formula_unit": 16.9, "electronic_permittivity_tensor": [[6.81, 0, 0], [0, 12.4, 0], [0, 0, 9.0]], "born_charges_e": [{"site": "Sb", "mean": 4.22, "tensor": [[1.93, 0, -0.15], [0, 6.95, 0], [0.79, 0, 3.78]]}, {"site": "Se", "mean": -1.91, "tensor": [[-0.63, 0, -0.07], [0, -3.58, 0], [0.74, 0, -1.53]]}, {"site": "I", "mean": -2.31, "tensor": [[-1.3, 0, 0.7], [0, -3.37, 0], [1.07, 0, -2.24]]}]}, "ground_state": {"method": "r²SCAN+rVV10", "program": "dft", "energy_above_hull_meV_per_atom": 0, "magnetic_order": "none"}, "run_times": {"this_property": ["HSE06 single point (12 atoms, 12 k-points): 16 s on 16 vCPUs (AMD EPYC).", "HSE06 DFPT permittivity and Born charges with their ground state (12 atoms, 12 k-points, further k-points of its own for the field's response): 6.3 min on 16 vCPUs (AMD EPYC).", "Together these used 1.8 vCPU-hours."]}}